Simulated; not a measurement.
{"formula": "Zr2GaBi3", "space_group": "P-4m2", "property": "optical response and colour of a metal", "method": {"name": "r²SCAN", "program": "dft", "known_error": "In our tests on 21 metals, its reflectance near 633 nm missed the measured one by 4 percentage points in the median, but by 19 to 28 in copper, TiN and AuAl₂, and in an earlier test by 38 in VN."}, "notes": ["The spectrum is that of independent particles, without local fields or spin–orbit coupling. The free electrons' damping isn't calculated, but taken as 0.1 eV. The transitions between bands are smeared by 0.1 eV, and their lifetimes, which would smooth peaks and dips, are left out.", "A reflectance is a flat surface's at normal incidence, and the colour is that of its mirror reflection in daylight. They and ε are means over polarisations. The film is free-standing and has that mean ε, and the sunlight is AM1.5G. The sphere is far smaller than the wavelength, and a value for a range is a mean over photon energy.", "The lowest plasmon is taken as the first energy at which ε₁ rises through zero with an ε₂ under 2, or under 5 if that zero is sharp. The strongest peak of energy loss can lie far higher. Over 8 eV ε₁ often grazes zero, so the plasmon can be many eV wide, and another zero could have counted. Its energy hasn't been tested against measurement."], "values": {"unscreened_plasma_energy_of_free_electrons_eV": 3.8, "least_unscreened_plasma_energy_over_polarisations_eV": 2.08, "polarisation_of_plasmon_and_onset": "across c", "lowest_plasmon_eV": 16.01, "interband_onset_eV": null, "reflectance_percent": {"450 nm": 54, "550 nm": 53, "633 nm": 49, "650 nm": 48}, "permittivity_at_633_nm": {"ε1": 14, "ε2": 20}, "interband_ε2": {"0.5 eV": 35, "0.75 eV": 26, "1 eV": 26, "1.25 eV": 17, "1.5 eV": 20, "2 eV": 20, "3 eV": 26, "5 eV": 9.2}, "colour_CIELAB": {"L*": 77, "a*": -2, "b*": -2, "C*": 3}, "sunlight_absorbed_by_an_opaque_piece_percent": 47, "daylight_through_a_10_nm_film_percent": 18, "width_of_hyperbolic_range_eV": 0.0, "absorption_of_a_small_sphere_in_water_um2_per_um3": {"400 to 700 nm": 8.6, "700 to 1350 nm": 4.9}, "mean_interband_ε2_from_800_to_2500_nm": 24}, "structure": {"cell": {"a": 4.054, "c": 8.933}, "sites": [["Zr", "2g", 0, 0.5, 0.2582], ["Ga", "1a", 0, 0, 0], ["Bi", "1b", 0.5, 0.5, 0], ["Bi", "2g", 0, 0.5, 0.6186]], "relaxed_in": "r²SCAN", "starting_structure": "a calculated one from the Alexandria database"}, "ground_state": {"method": "r²SCAN", "program": "dft", "energy_above_hull_meV_per_atom": 49, "magnetic_order": "none"}, "notes_on_the_results": {"notes": ["The free electrons' plasma energy is 3.80 eV (4.4 across c and 2.1 along c). The plasmon is given for light polarised across c, where the crystal conducts best. That polarisation's ε₁ first rises through zero at 1.21 eV, but with an ε₂ of 20 that is too damped to count as a plasmon. The lowest zero that is sharp, or has little loss, is the plasmon at 16.01 eV.", "Up to 8 eV, the mean ε₂ of the transitions between bands has a local peak of 25 at 2.6 eV. For light polarised across c, the ε₂ of the transitions between bands is already over 1 at 0.3 eV, the lowest energy that is looked at, so no onset is given. A clear window, in which it stays under 1 just above the plasmon, is looked for only where the plasmon lies under 5 eV.", "The absorption of a small sphere of it in water has no strong, clear peak between 0.5 and 5 eV, but rises to 52 μm² per μm³ by 5 eV. The sphere's plasmon needs ε₁ near −3.5 and a small ε₂.", "From 0.3 eV, the lowest energy that is looked at, to 1.20 eV, ε₁ is negative for one polarisation and positive for another, and that is the widest of several such stretches. But to count as hyperbolic it has to be larger in size than ε₂ in both, and no such range is 0.05 eV wide. Within that stretch it comes nearest at 0.68 eV, where ε is −18 + 35i across c and 14 + 27i along c."]}, "run_times": {"this_property": ["r²SCAN single point with independent-particle optics (6 atoms, 384 k-points, 192-point k-mesh for the optics, 94 bands, k·p interpolation between the k-points): 45 s on 4 vCPUs (AMD EPYC)."]}}